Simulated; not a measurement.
{"formula": "W3Ni3C", "space_group": "Fd-3m", "property": "phonon spectrum", "method": {"name": "harmonic phonons by finite displacements in r²SCAN", "program": "The DFT code for the forces and phonopy 4.13 for the interpolation, with our own scripts for the force constants and sums", "known_error": "In our tests on crystals that r²SCAN makes metals without moments, the entropy at 298 K was typically 2% from the measured one and at worst 13% too low (13 crystals), the highest optical frequency at Γ, without any longitudinal shift, typically 4% and at worst 14% (14), and the zone's boundary wasn't tested."}, "notes": ["The force constants are from frozen waves at 3 distinct wavevectors, on a superlattice that is at least 15 Å across.", "The electrons are smeared by 0.15 eV, which weakens any anomaly that comes from the Fermi surface.", "The sums over the modes are given whether or not the crystal survives to each temperature, and leave out anharmonicity, thermal expansion and the electrons' part.", "The k-points can move a metal's low modes far: in our tests a denser mesh raised one by half in one metal, and made a large imaginary one real in another.", "An instability that the Fermi surface causes between the calculated wavevectors could be missed, as could a weak one to a uniform strain.", "The Debye temperature is that of a Debye spectrum with the same mean frequency, and can lie far from the usual one, which rests on the sound waves.", "The dispersion's lines are in the reciprocal axes of the conventional cell, and run from Γ up to the wave that doubles the primitive cell. A point with * is interpolated, which is least sure for the lowest branches, and can make a real mode imaginary.", "The values leave out spin–orbit coupling."], "values": {"has_imaginary_modes": false, "highest_frequency_cm-1": 633, "optical_frequencies_at_gamma_cm-1": [82, 90, 90, 99, 99, 99, 104, 104, 104, 108, 108, 108, 110, 115, 115, 115, 118, 118, 123, 123, 123, 144, 144, 144, 145, 145, 145, 147, 147, 147, 165, 165, 170, 170, 170, 179, 179, 179, 181, 181, 181, 190, 211, 211, 211, 224, 224, 224, 245, 251, 251, 251, 255, 255, 255, 256, 256, 265, 265, 265, 298, 298, 298, 308, 308, 323, 333, 333, 333, 516, 516, 516, 524, 627, 627, 629, 629, 629, 631, 631, 631], "frequencies_at_zone_boundary_cm-1": {"L": [71, 71, 79, 79, 80, 86, 86, 87, 100, 100, 103, 106, 106, 108, 108, 108, 111, 111, 117, 117, 118, 118, 119, 125, 137, 137, 139, 139, 142, 146, 152, 152, 153, 166, 166, 170, 175, 179, 181, 181, 186, 186, 191, 191, 193, 200, 200, 204, 220, 227, 227, 234, 234, 248, 252, 252, 253, 253, 256, 256, 264, 286, 286, 294, 294, 298, 305, 305, 327, 332, 335, 335, 510, 510, 514, 521, 622, 622, 627, 627, 629, 629, 629, 633], "X": [75, 75, 77, 77, 81, 81, 85, 85, 98, 98, 102, 102, 103, 103, 106, 106, 108, 108, 122, 122, 125, 125, 125, 125, 136, 136, 141, 141, 146, 146, 146, 146, 159, 159, 170, 170, 179, 179, 182, 182, 188, 188, 190, 190, 191, 191, 207, 207, 220, 220, 230, 230, 234, 234, 252, 252, 253, 253, 257, 257, 280, 280, 292, 292, 294, 294, 304, 304, 329, 329, 335, 335, 509, 509, 516, 516, 622, 622, 625, 625, 628, 628, 630, 630]}, "dispersion_cm-1": {"(ζ, 0, 0)": {"ζ = 0": [0, 0, 0, 82, 90, 90, 99, 99, 99, 104, 104, 104, 108, 108, 108, 110, 115, 115, 115, 118, 118, 123, 123, 123, 144, 144, 144, 145, 145, 145, 147, 147, 147, 165, 165, 170, 170, 170, 179, 179, 179, 181, 181, 181, 190, 211, 211, 211, 224, 224, 224, 245, 251, 251, 251, 255, 255, 255, 256, 256, 265, 265, 265, 298, 298, 298, 308, 308, 323, 333, 333, 333, 516, 516, 516, 524, 627, 627, 629, 629, 629, 631, 631, 631], "ζ = 1/2*": [45, 45, 75, 77, 92, 94, 94, 95, 96, 101, 101, 103, 103, 104, 105, 109, 112, 112, 114, 115, 121, 121, 123, 134, 139, 139, 140, 144, 145, 145, 147, 147, 147, 167, 170, 170, 170, 173, 179, 181, 184, 184, 185, 185, 192, 201, 209, 209, 222, 226, 226, 238, 242, 242, 251, 252, 253, 255, 257, 257, 273, 273, 278, 296, 296, 300, 304, 307, 326, 332, 334, 334, 512, 512, 515, 521, 624, 626, 626, 628, 629, 629, 630, 630], "ζ = 1": [75, 75, 77, 77, 81, 81, 85, 85, 98, 98, 102, 102, 103, 103, 106, 106, 108, 108, 122, 122, 125, 125, 125, 125, 136, 136, 141, 141, 146, 146, 146, 146, 159, 159, 170, 170, 179, 179, 182, 182, 188, 188, 190, 190, 191, 191, 207, 207, 220, 220, 230, 230, 234, 234, 252, 252, 253, 253, 257, 257, 280, 280, 292, 292, 294, 294, 304, 304, 329, 329, 335, 335, 509, 509, 516, 516, 622, 622, 625, 625, 628, 628, 630, 630]}, "(ζ, ζ, 0)": {"ζ = 0": [0, 0, 0, 82, 90, 90, 99, 99, 99, 104, 104, 104, 108, 108, 108, 110, 115, 115, 115, 118, 118, 123, 123, 123, 144, 144, 144, 145, 145, 145, 147, 147, 147, 165, 165, 170, 170, 170, 179, 179, 179, 181, 181, 181, 190, 211, 211, 211, 224, 224, 224, 245, 251, 251, 251, 255, 255, 255, 256, 256, 265, 265, 265, 298, 298, 298, 308, 308, 323, 333, 333, 333, 516, 516, 516, 524, 627, 627, 629, 629, 629, 631, 631, 631], "ζ = 1/2*": [59, 62, 81, 82, 85, 88, 91, 93, 97, 100, 101, 101, 105, 108, 108, 108, 110, 110, 112, 113, 117, 118, 125, 136, 140, 140, 141, 141, 143, 145, 147, 149, 152, 167, 170, 170, 172, 174, 182, 183, 185, 185, 187, 192, 197, 199, 200, 205, 222, 226, 227, 234, 236, 241, 252, 252, 253, 253, 256, 257, 272, 278, 286, 292, 297, 300, 305, 305, 327, 332, 335, 335, 509, 510, 515, 521, 623, 624, 624, 627, 629, 630, 630, 631], "ζ = 1": [75, 75, 77, 77, 81, 81, 85, 85, 98, 98, 102, 102, 103, 103, 106, 106, 108, 108, 122, 122, 125, 125, 125, 125, 136, 136, 141, 141, 146, 146, 146, 146, 159, 159, 170, 170, 179, 179, 182, 182, 188, 188, 190, 190, 191, 191, 207, 207, 220, 220, 230, 230, 234, 234, 252, 252, 253, 253, 257, 257, 280, 280, 292, 292, 294, 294, 304, 304, 329, 329, 335, 335, 509, 509, 516, 516, 622, 622, 625, 625, 628, 628, 630, 630]}, "(ζ, ζ, ζ)": {"ζ = 0": [0, 0, 0, 82, 90, 90, 99, 99, 99, 104, 104, 104, 108, 108, 108, 110, 115, 115, 115, 118, 118, 123, 123, 123, 144, 144, 144, 145, 145, 145, 147, 147, 147, 165, 165, 170, 170, 170, 179, 179, 179, 181, 181, 181, 190, 211, 211, 211, 224, 224, 224, 245, 251, 251, 251, 255, 255, 255, 256, 256, 265, 265, 265, 298, 298, 298, 308, 308, 323, 333, 333, 333, 516, 516, 516, 524, 627, 627, 629, 629, 629, 631, 631, 631], "ζ = 1/4*": [39, 39, 69, 84, 87, 87, 95, 98, 98, 102, 102, 103, 105, 105, 105, 111, 112, 112, 116, 116, 119, 119, 122, 132, 139, 139, 142, 142, 144, 144, 149, 149, 150, 166, 166, 170, 173, 173, 177, 180, 184, 184, 185, 185, 193, 205, 208, 208, 223, 225, 225, 241, 241, 247, 252, 253, 254, 254, 256, 256, 264, 276, 276, 297, 297, 298, 307, 307, 325, 333, 334, 334, 513, 513, 515, 523, 625, 625, 628, 628, 630, 630, 630, 631], "ζ = 1/2": [71, 71, 79, 79, 80, 86, 86, 87, 100, 100, 103, 106, 106, 108, 108, 108, 111, 111, 117, 117, 118, 118, 119, 125, 137, 137, 139, 139, 142, 146, 152, 152, 153, 166, 166, 170, 175, 179, 181, 181, 186, 186, 191, 191, 193, 200, 200, 204, 220, 227, 227, 234, 234, 248, 252, 252, 253, 253, 256, 256, 264, 286, 286, 294, 294, 298, 305, 305, 327, 332, 335, 335, 510, 510, 514, 521, 622, 622, 627, 627, 629, 629, 629, 633]}}, "density_of_states": {"bin_width_cm-1": 40, "percent_of_modes": [0, 4, 21, 14, 15, 9, 10, 8, 5, 0, 0, 0, 4, 1, 0, 10]}, "mean_frequency_cm-1": 239, "mean_frequency_by_element_cm-1": {"W": 130, "Ni": 237, "C": 576}, "debye_temperature_of_the_mean_frequency_K": 459, "widest_gap_cm-1": 173, "branch_groups": [{"branches": 48, "range_cm-1": [0, 211], "kinetic_energy_percent": {"W": 72, "Ni": 27}}, {"branches": 12, "range_cm-1": [218, 257], "kinetic_energy_percent": {"Ni": 94}}, {"branches": 8, "range_cm-1": [264, 308], "kinetic_energy_percent": {"Ni": 98}}, {"branches": 4, "range_cm-1": [323, 335], "kinetic_energy_percent": {"Ni": 100}}, {"branches": 4, "range_cm-1": [508, 524], "kinetic_energy_percent": {"C": 96}}, {"branches": 8, "range_cm-1": [622, 633], "kinetic_energy_percent": {"C": 98}}], "zero_point_energy_meV_per_atom": 44.5, "vibrational_free_energy_meV_per_atom": {"50 K": 44, "100 K": 42, "200 K": 27, "298 K": 2, "600 K": -113, "1000 K": -323}, "vibrational_entropy_J_per_K_mol_atoms": {"50 K": 2.2, "100 K": 8.4, "200 K": 19.7, "298 K": 27.9, "600 K": 44.1, "1000 K": 56.5}, "isochoric_heat_capacity_J_per_K_mol_atoms": {"50 K": 5.3, "100 K": 12.8, "200 K": 19.3, "298 K": 21.8, "600 K": 24.0, "1000 K": 24.6}, "isochoric_specific_heat_at_298_K_J_per_g_K": 0.206, "mean_on_site_force_constant_N_per_m": {"W": 220, "Ni": 208, "C": 241}, "rms_displacement_along_one_axis_at_298_K_Å": {"W": 0.058, "Ni": 0.059, "C": 0.067}, "rms_displacement_along_one_axis_at_0_K_Å": {"W": 0.028, "Ni": 0.037, "C": 0.052}}, "structure": {"origin_choice": 2, "cell": {"a": 11.009}, "sites": [["W", "48f", 0.4156, 0.125, 0.125], ["Ni", "16c", 0, 0, 0], ["Ni", "32e", 0.2094, 0.2094, 0.2094], ["C", "16d", 0.5, 0.5, 0.5]], "relaxed_in": "r²SCAN", "starting_structure": "a calculated one from the Open Quantum Materials Database"}, "ground_state": {"method": "r²SCAN", "program": "dft", "energy_above_hull_meV_per_atom": 75, "magnetic_order": "none"}, "notes_on_the_results": {"notes": ["The zone's boundary is listed only where a wave doubles the cell. The softest mode there has 74% of its kinetic energy on W and 25% on Ni, and moves the atoms mostly across the wavevector."]}, "run_times": {"this_property": ["r²SCAN single point, 26 runs: from 29 s (28 atoms, 8×8×8 k-mesh) to 28 min (56 atoms, 256 k-points) on 16 vCPUs, summing to 4.5 h.", "phonopy, phonon spectrum and thermal properties from given force constants (28 atoms): 2 s on 4 vCPUs (AMD EPYC).", "phonopy, phonon density of states from given force constants (28 atoms): 2 s on 4 vCPUs (AMD EPYC).", "phonopy, phonon dispersion from given force constants (28 atoms): 2 s on 4 vCPUs (AMD EPYC).", "Together these used 72 vCPU-hours."]}}